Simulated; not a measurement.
{"formula": "Sc3SbP", "space_group": "Pmmn", "property": "relaxed structure and formation energy", "method": {"name": "r²SCAN", "program": "dft", "known_error": "On compounds other than oxides and halides in our tests, it missed measured formation enthalpies by 0.06 eV per atom and volumes by 1.6% on average. Its competing phases and elements may have used any of our builds. Put on one zero, their energies agreed within 0.13 meV per atom in nine of ten, but about one magnetic run in fifty ended in another state."}, "notes": ["A learned potential took the relaxation's first steps, and DFT finished it. No distortion of lower symmetry was looked for, except any that an order of spins or orbitals brings, so the crystal may be unstable against one.", "The values with spin–orbit coupling rest on a further run, with no atom moved and the spins started along c. All the others leave it out.", "The hull is built from a list of measured and predicted phases of these elements, in the same method. Most of those were relaxed by a learned potential and then loosely by DFT, which in a few left the potential's cell as it was.", "In our tests the cohesive energies of 22 transition metals missed by 0.4 eV per atom on average, and a compound carries its elements' errors in proportion.", "The states at the Fermi level are averaged over about 0.1 eV.", "A label such as Sc1 counts that element's sites, in the structure's order.", "The formation energy is relative to hcp Sc (ferromagnetic in r²SCAN, unlike the real metal; the moments lower that metal by about 40 meV per Sc atom), rhombohedral Sb and black P (measured enthalpies usually start from red P or else from white P, which lies higher).", "Our list of phases has no other structure of this formula, so none was compared."], "caution": "Some of these results are doubtful; see the notes after them.", "structure": {"origin_choice": 2, "cell": {"a": 4.038, "b": 6.217, "c": 8.7}, "sites": [["Sc", "2a", 0.25, 0.25, 0.0862], ["Sc", "4e", 0.25, 0.0045, 0.6601], ["Sb", "2b", 0.25, 0.75, 0.1525], ["P", "2a", 0.25, 0.25, 0.4073]], "relaxed_in": "r²SCAN", "before_relaxation": {"source": "a calculated one from the Alexandria database", "space_group": "P2_1/m", "cell": {"a": 6.241, "b": 4.04, "c": 8.654, "beta": 90.92}, "sites": [["Sc", "2e", 0.001, 0.25, 0.3405], ["Sc", "2e", 0.2605, 0.25, 0.9128], ["Sc", "2e", 0.4939, 0.25, 0.3407], ["Sb", "2e", 0.7562, 0.25, 0.8464], ["P", "2e", 0.2511, 0.25, 0.5943]]}}, "values": {"formation_energy_eV_per_atom": -1.18, "energy_above_hull_meV_per_atom": 62, "cohesive_energy_eV_per_atom": 4.78, "band_gap_eV": 0.0, "states_at_fermi_level_per_eV_per_atom": 0.55, "unenhanced_sommerfeld_coefficient_mJ_per_K2_per_mol_of_atoms": 1.31, "density_g_per_cm3": 4.37, "volume_Å3_per_atom": 21.84, "magnetic_order": "antiferromagnetic", "kind_of_order_is_decided_in_this_method": false, "net_moment_μB_per_formula_unit": 0.0, "formation_energy_with_spin_orbit_eV_per_atom": -1.18, "band_gap_with_spin_orbit_eV": 0.0, "states_at_fermi_level_with_spin_orbit_per_eV_per_atom": 0.55, "dimensions_of_bonding": 3, "is_polar": false, "nearest_neighbours_Å": {"Sc–P": 2.63, "Sc–Sb": 2.9}, "neighbours": {"Sc1": "1 P at 2.79 Å, 4 Sb (2 at 2.90 and 2 at 3.16 Å) and 4 Sc at 3.38 Å", "Sc2": "3 P (2 at 2.63 and 1 at 2.68 Å), 2 Sb at 3.01 Å and 6 Sc at 3.05 to 3.44 Å", "Sb": "8 Sc (2 at 2.90, 4 at 3.01 and 2 at 3.16 Å)", "P": "7 Sc (4 at 2.63, 2 at 2.68 and 1 at 2.79 Å)"}, "lowest_mixture_of_other_formulas": [{"formula": "Sc5Sb2P", "space_group": "Pnma", "share_of_atoms": 0.8, "formation_energy_eV_per_atom": -1.129, "structure_is_by_analogy": true}, {"formula": "ScP", "space_group": "Fm-3m", "share_of_atoms": 0.2, "formation_energy_eV_per_atom": -1.693, "structure_is_from": "the Materials Project"}], "energy_above_that_mixture_meV_per_atom": 62}, "notes_on_the_results": {"notes": ["The crystal's relaxation began in space group P2_1/m with 10 atoms in the primitive cell, and ended within 0.03 Å of the higher symmetry of space group Pmmn.", "Through its 1 P, Sc1 shares corners with 6 Sc (Sc–P–Sc 77 to 145°). Through its 3 P, Sc2 shares edges with 3 Sc, and corners with 12 Sc (Sc–P–Sc 70 to 154°). That count leaves out Sb.", "The magnetic order is undecided, since the lowest states are too close to rank with confidence. DFT often gives a metal weak moments that the real one lacks, so this one's may not be real."]}, "run_times": {"relaxation_and_ground_state": ["The learned potential PET-MAD, first guess at the structure, which DFT may not use (10 atoms): 14 s on 4 vCPUs (AMD EPYC).", "r²SCAN single point, 2 runs (10 atoms): 13 s (144 k-points, light settings) and 23 s (48 k-points, spin-polarised) on 4 vCPUs (AMD EPYC).", "r²SCAN single point, 16 runs: from 7 s (10 atoms, 144 k-points, spin-polarised, light settings) to 41 s (20 atoms, 72 k-points, spin-polarised, light settings) on 16 vCPUs (AMD EPYC), summing to 4.8 min.", "r²SCAN relaxation, 6 runs: from 14 s (10 atoms, 384 k-points, spin-polarised, 2 steps) to 71 s (20 atoms, 96 k-points, spin-polarised, 7 steps) on 16 vCPUs (AMD EPYC), summing to 3.1 min.", "r²SCAN single point with band energies (20 atoms, 192 k-points, bands at 160 k-points, spin-polarised): 76 s on 16 vCPUs (AMD EPYC).", "r²SCAN single point with density of states (20 atoms, 54 k-points, 432-point k-mesh for the density of states, spin-polarised): 35 s on 16 vCPUs (AMD EPYC).", "r²SCAN+SOC single point with density of states (20 atoms, 54 k-points, 432-point k-mesh for the density of states): 2.5 min on 16 vCPUs (AMD EPYC).", "Together these used 3.3 vCPU-hours."]}}